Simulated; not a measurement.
{"formula": "Ba2MgAg2", "space_group": "C2/m", "property": "plasma frequency and Fermi velocity", "method": {"name": "r²SCAN", "program": "The DFT code and BoltzTraP2 26.3.1", "known_error": "In our tests on 28 metals, its plasma frequencies missed the measured ones by 13% in the median and were mostly too high, most of all in the magnets Fe and FeSn, at 1.7 and 2.6 times the measured."}, "notes": ["BoltzTraP2 interpolated the bands from 3634 irreducible k-points. The sums over the Fermi surface are at 300 K, without spin–orbit coupling. The plasma frequency is Drude's, unscreened. All electrons are taken to have one mean free path λ, which isn't calculated. Correlations that make electrons heavier are left out."], "values": {"plasma_frequency_eV": 2.62, "rms_fermi_velocity_1e5_m_per_s": 3.77, "resistivity_times_mean_free_path_1e-16_ohm_m2": 28.9, "lowest_plasma_frequency_eV": 2.3, "highest_plasma_frequency_eV": 2.91, "resistivity_times_mean_free_path_along_best_axis_1e-16_ohm_m2": 24.4, "resistivity_times_mean_free_path_along_worst_axis_1e-16_ohm_m2": 37.5}, "structure": {"cell": {"a": 13.477, "b": 4.731, "c": 12.116, "beta": 119.74}, "sites": [["Ba", "4i", 0.0037, 0, 0.1736], ["Ba", "4i", 0.1849, 0, 0.6181], ["Mg", "4i", 0.2707, 0, 0.1131], ["Ag", "4i", 0.3706, 0, 0.9433], ["Ag", "4i", 0.5011, 0, 0.6196]], "relaxed_in": "r²SCAN", "starting_structure": "a calculated one from the Alexandria database"}, "ground_state": {"method": "r²SCAN", "program": "dft", "energy_above_hull_meV_per_atom": 18, "magnetic_order": "none"}, "notes_on_the_results": {"notes": ["The plasma frequency is 2.91 eV along b, 2.63 at 13° from a and 2.30 at 13° from the normal to the ab plane, with a root mean square of 2.62. On their own k-mesh, these sums have 0.62 states per eV and atom at the Fermi level.", "The resistivity times λ is 24.4 × 10⁻¹⁶ Ω m² along b, 27.8 at 3° from a and 37.5 at 3° from the normal to the ab plane, with a harmonic mean of 28.9."]}, "run_times": {"this_property": ["r²SCAN single point with band energies, 11 runs (10 atoms, 144 k-points): from 13 s (bands at 72 k-points) to 54 s (bands at 1,411 k-points) on 16 vCPUs (AMD EPYC), summing to 6.6 min.", "BoltzTraP2, band interpolation and Boltzmann transport, 4 runs (10 atoms, 6 bands): from 2 s (72 irreducible k-points) to 9 s (1,411 irreducible k-points) on 4 vCPUs (AMD EPYC), summing to 18 s.", "BoltzTraP2, band interpolation and Boltzmann transport (10 atoms, 6 bands, 3,634 irreducible k-points): 53 s on 32 vCPUs (AMD EPYC).", "Together these used 2.3 vCPU-hours."]}}